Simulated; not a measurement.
{"material": "amorphous SiO₂/largely crystalline HfO₂ with an oxide layer of 75% Li and 25% Eu", "family": "dipole layers between amorphous silica and largely crystalline hafnia", "design": {"dopant": "Li", "codopant": "Eu", "share": 25}, "added_cations_1e14_per_cm2": {"Eu": 1.81, "Li": 5.44}, "method": "Learned potentials made this structure. NEP89 quenched the two films, and PET-MAD relaxed them, and then, with every mass set to 25 u, melted the middle of the stack at 5000 K, held it at 3200 K for 4.5 ps, cooled it to 1400 K in 9 ps and then to 100 K, and relaxed it. r²SCAN in VASP at 420 eV (PAW, Γ point, dipole correction) then relaxed it for up to 12 steps, towards 0.12 eV/Å. Atoms tagged 0 stayed where the potentials put them, and those tagged 2 moved as one body. A threshold shift is the vacuum step of a blank, which is the same stack with a layer of HfO₂, less this stack's. The learned potential is poor for open 4f shells, so it melted Y in place of Eu, and only the DFT relaxation tells the two apart. There Eu is trivalent, with its 4f electrons held in the core, so their levels are left out of the gap. Our DFT code has no PAW file of Eu, Gd or Yb with 4f in the core, so VASP calculated these cells. The undoped ones are our DFT code's.", "check_against_measurements": "This method missed its check: for six elements, differences between mean shifts were 0.32 V off, where 0.25 was allowed and predicting no change gives 0.44. That supports a large change's direction, and not its size. The other quantities are unchecked. No measured shift was compared for Eu. No measured shift was compared for Li.", "limits": "There is no silicon channel, gate metal or fixed charge, and the layer was put at the interface by hand. The potentials have no explicit long-range electrostatics. PET-MAD's energies favour large dipoles more than r²SCAN's do, so it probably exaggerates differences between layers. The slab's free faces can set its gap. The melt's height is fixed by an assumed volume for each oxide, which the added thickness mostly repeats.", "note": "This is one small glass. Its step scatters from glass to glass by 0.6 to 1.2 V, depending on the layer, so only the mean of many is a prediction. A state's shares are of its weight inside VASP's PAW spheres, and another division would give other shares.", "zero_of_the_shifts": "The blank only adds HfO₂ to HfO₂, which should shift nothing, yet its vacuum step lies 0.26 ± 0.05 V from that of the stack with no layer, for an unknown cause. So the zero of these shifts is unsure by about that much, and those from the blank were mostly more negative than the measured ones.", "threshold_shift_of_all_cells_V": {"mean": -0.708, "standard_error": 0.075, "cells": 128, "mean_from_the_stack_with_no_layer": -0.443}, "r2SCAN": {"vacuum_step_hafnia_less_silica_eV": -1.328, "slab_gap_eV": 4.255, "highest_filled_state_shares": {"O": 0.96, "Si": 0.0, "Hf": 0.01, "Eu": 0.02, "Li": 0.0}, "lowest_empty_state_shares": {"O": 0.15, "Si": 0.0, "Hf": 0.83, "Eu": 0.01, "Li": 0.0}, "threshold_shift_V": -0.197, "largest_force_left_eV_per_angstrom": 0.098, "dopants": {"Eu": {"effective_coordination_number": 5.4, "oxygen_bond_angstrom": 2.321, "share_of_its_oxygens_on_Si": 0.2, "share_of_its_oxygens_on_Hf": 0.8}, "Li": {"effective_coordination_number": 3.15, "oxygen_bond_angstrom": 1.959, "share_of_its_oxygens_on_Si": 0.8, "share_of_its_oxygens_on_Hf": 0.53}}, "Si_O_Si_bridges": 42, "oxygens_on_one_Si": 13, "O_O_bonds": 0}, "structure_from_the_learned_potentials": {"cell_angstrom": [10.5, 10.5, 28.0], "elements": "O Si Si O O O Si O O O O Si O Si Si O Si Si O O O Si Si O O O O O O O O O Si O O O Si Si O O O Si O O O O Si O Si O Si O O O O Si O O Si Si O O Si Si O O Si O Si O O O Hf O O Hf O O Hf O O O Hf Hf Hf O O Hf O O Hf O O Hf O O O Hf O O O O O O Hf Hf O O O O O O O O O O O Hf Hf O O O O O O Hf Hf O O Hf O O Hf Hf Hf O O O O Hf O Hf Hf Hf O Eu Li Li Li O Eu O O O Li O Li Li", "tags": "11011110011110101111101110110111100101000000001100000110011111001001000012212211222112212211122211111112211121121222122111212212221122222111122111111111111111", "positions_angstrom": [[1.38, 2.508, 9.909], [1.89, 8.254, 9.614], [0.545, 3.571, 9.03], [1.105, 3.061, 12.576], [10.401, 4.54, 10.174], [2.006, 2.454, 15.08], [4.659, 1.193, 11.47], [4.433, 6.752, 5.443], [5.133, 9.379, 5.939], [7.56, 1.314, 9.553], [4.848, 5.513, 9.706], [9.643, 5.706, 10.997], [4.781, 1.074, 15.495], [8.955, 9.348, 7.08], [7.945, 9.967, 15.321], [5.259, 4.156, 5.499], [0.735, 7.523, 13.087], [0.056, 9.752, 11.478], [0.1, 6.438, 12.052], [5.208, 1.973, 10.138], [8.486, 5.195, 12.011], [8.358, 6.497, 8.334], [3.527, 8.49, 12.082], [0.948, 0.571, 11.61], [5.506, 1.374, 12.817], [4.256, 7.725, 7.881], [8.925, 6.624, 9.851], [0.007, 8.978, 12.881], [6.817, 6.023, 8.257], [3.735, 9.678, 13.134], [2.287, 7.563, 12.66], [7.12, 9.469, 9.528], [6.038, 0.594, 9.554], [9.848, 2.943, 8.056], [9.446, 10.3, 8.294], [4.863, 7.588, 11.881], [4.066, 5.213, 5.877], [1.637, 2.006, 11.447], [5.896, 3.523, 7.91], [5.955, 1.586, 5.984], [10.474, 4.151, 5.767], [6.244, 3.152, 6.364], [1.408, 8.662, 8.117], [2.59, 8.597, 5.876], [10.284, 9.016, 6.154], [8.441, 7.936, 7.654], [7.312, 4.11, 11.761], [9.1, 10.3, 11.03], [6.064, 0.06, 6.598], [7.864, 3.404, 6.177], [1.165, 8.214, 6.584], [2.559, 4.74, 5.43], [1.379, 4.453, 7.933], [7.72, 2.766, 12.536], [3.188, 1.777, 11.738], [1.242, 4.994, 6.381], [0.971, 6.608, 6.413], [2.49, 6.703, 9.466], [1.348, 3.596, 14.105], [8.412, 10.428, 9.558], [5.238, 10.278, 10.833], [7.057, 4.183, 10.16], [9.262, 3.897, 6.842], [3.867, 6.323, 8.67], [3.008, 8.968, 10.548], [5.434, 0.229, 8.098], [4.122, 8.143, 6.282], [0.517, 8.624, 10.404], [6.134, 4.733, 8.971], [9.126, 5.378, 7.483], [7.634, 10.082, 6.441], [3.843, 5.244, 7.476], [3.777, 2.47, 16.361], [5.644, 7.59, 20.754], [5.643, 10.313, 20.56], [0.504, 2.576, 16.708], [9.143, 7.589, 20.752], [7.395, 5.103, 22.515], [0.456, 8.002, 16.578], [3.94, 0.492, 18.837], [9.146, 10.312, 20.561], [0.393, 2.662, 22.565], [9.144, 3.81, 22.142], [9.179, 5.372, 18.407], [7.32, 2.289, 17.054], [3.893, 5.104, 22.515], [9.142, 2.339, 20.752], [3.57, 5.702, 15.53], [3.893, 7.912, 22.567], [7.393, 2.662, 22.57], [9.094, 10.314, 18.276], [10.396, 3.662, 14.936], [5.511, 5.819, 16.718], [9.145, 9.059, 22.144], [0.394, 7.911, 22.566], [0.394, 10.354, 22.517], [4.468, 3.857, 14.948], [2.087, 5.412, 18.416], [2.137, 4.99, 14.23], [7.013, 8.675, 14.942], [7.288, 6.246, 18.862], [7.52, 9.006, 18.569], [4.29, 7.325, 14.785], [0.392, 5.104, 22.515], [2.144, 3.809, 22.142], [5.918, 2.939, 13.904], [2.995, 4.264, 17.092], [7.391, 1.134, 18.918], [7.393, 10.352, 22.517], [5.124, 8.866, 17.22], [8.309, 0.496, 14.186], [9.145, 5.063, 20.558], [3.959, 5.971, 18.968], [2.144, 10.312, 20.56], [5.644, 5.064, 20.559], [5.644, 2.338, 20.754], [7.782, 3.942, 18.059], [5.644, 3.81, 22.142], [7.393, 6.474, 21.041], [0.324, 4.111, 17.913], [5.394, 2.953, 17.641], [0.386, 6.416, 18.972], [2.144, 2.338, 20.752], [0.329, 1.03, 18.924], [3.894, 2.662, 22.568], [3.893, 1.223, 21.043], [5.717, 4.869, 18.407], [7.394, 7.911, 22.569], [2.143, 5.063, 20.559], [2.144, 9.059, 22.143], [2.169, 1.622, 17.339], [7.339, 3.042, 15.248], [0.393, 6.474, 21.041], [5.644, 9.06, 22.144], [0.392, 1.223, 21.042], [2.143, 7.59, 20.75], [3.894, 10.353, 22.518], [9.23, 9.364, 16.263], [9.311, 1.6, 16.93], [1.965, 10.41, 18.389], [0.4, 7.237, 14.642], [7.393, 1.224, 21.043], [3.893, 6.474, 21.041], [5.838, 10.208, 18.434], [2.038, 9.418, 16.532], [6.916, 7.573, 16.915], [4.75, 5.756, 11.698], [5.764, 7.749, 13.613], [8.828, 2.375, 14.14], [0.252, 9.072, 18.335], [3.97, 9.458, 15.303], [2.04, 6.646, 16.794], [7.133, 0.23, 16.622], [5.936, 4.52, 12.566], [7.647, 0.825, 12.468], [9.26, 6.551, 16.784], [5.868, 8.537, 10.563], [9.931, 5.599, 15.098]]}, "structure_after_r2SCAN": {"cell_angstrom": [10.5, 10.5, 28.0], "elements": "O Si Si O O O Si O O O O Si O Si Si O Si Si O O O Si Si O O O O O O O O O Si O O O Si Si O O O Si O O O O Si O Si O Si O O O O Si O O Si Si O O Si Si O O Si O Si O O O Hf O O Hf O O Hf O O O Hf Hf Hf O O Hf O O Hf O O Hf O O O Hf O O O O O O Hf Hf O O O O O O O O O O O Hf Hf O O O O O O Hf Hf O O Hf O O Hf Hf Hf O O O O Hf O Hf Hf Hf O Eu Li Li Li O Eu O O O Li O Li Li", "tags": "11011110011110101111101110110111100101000000001100000110011111001001000012212211222112212211122211111112211121121222122111212212221122222111122111111111111111", "positions_angstrom": [[1.406, 2.502, 9.883], [1.882, 8.233, 9.599], [0.545, 3.571, 9.03], [1.131, 3.031, 12.53], [10.402, 4.523, 10.182], [2.11, 2.365, 14.99], [4.67, 1.131, 11.459], [4.433, 6.752, 5.443], [5.133, 9.379, 5.939], [7.567, 1.298, 9.578], [4.843, 5.5, 9.702], [9.643, 5.694, 10.991], [4.973, 1.073, 15.389], [8.955, 9.348, 7.08], [8.063, 9.869, 15.197], [5.259, 4.156, 5.499], [0.78, 7.493, 13.053], [0.066, 9.727, 11.474], [0.117, 6.424, 12.032], [5.21, 1.944, 10.138], [8.485, 5.186, 12.007], [8.358, 6.497, 8.334], [3.563, 8.456, 12.007], [0.956, 0.547, 11.566], [5.58, 1.298, 12.763], [4.256, 7.725, 7.881], [8.929, 6.619, 9.851], [0.056, 8.955, 12.881], [6.817, 6.023, 8.257], [3.771, 9.671, 13.028], [2.328, 7.541, 12.613], [7.132, 9.451, 9.496], [6.043, 0.577, 9.55], [9.848, 2.943, 8.056], [9.446, 10.3, 8.294], [4.883, 7.538, 11.797], [4.066, 5.213, 5.877], [1.665, 1.973, 11.409], [5.896, 3.523, 7.91], [5.955, 1.586, 5.984], [10.474, 4.151, 5.767], [6.244, 3.152, 6.364], [1.408, 8.662, 8.117], [2.59, 8.597, 5.876], [10.284, 9.016, 6.154], [8.441, 7.936, 7.654], [7.324, 4.083, 11.749], [9.101, 10.262, 11.034], [6.064, 0.06, 6.598], [7.864, 3.404, 6.177], [1.165, 8.214, 6.584], [2.559, 4.74, 5.43], [1.379, 4.453, 7.933], [7.768, 2.727, 12.484], [3.207, 1.729, 11.735], [1.242, 4.994, 6.381], [0.971, 6.608, 6.413], [2.48, 6.684, 9.455], [1.435, 3.53, 14.057], [8.418, 10.411, 9.56], [5.233, 10.228, 10.79], [7.066, 4.18, 10.151], [9.262, 3.897, 6.842], [3.867, 6.323, 8.67], [3.016, 8.954, 10.499], [5.434, 0.229, 8.098], [4.122, 8.143, 6.282], [0.517, 8.593, 10.402], [6.134, 4.733, 8.971], [9.126, 5.378, 7.483], [7.634, 10.082, 6.441], [3.843, 5.244, 7.476], [3.879, 2.38, 16.29], [5.758, 7.431, 20.616], [5.756, 10.154, 20.423], [0.606, 2.438, 16.631], [9.257, 7.431, 20.615], [7.509, 4.945, 22.377], [0.562, 7.834, 16.548], [4.053, 0.371, 18.706], [9.26, 10.154, 20.423], [0.506, 2.504, 22.427], [9.257, 3.652, 22.004], [9.297, 5.206, 18.298], [7.414, 2.156, 16.95], [4.006, 4.945, 22.378], [9.255, 2.18, 20.615], [3.693, 5.605, 15.451], [4.006, 7.753, 22.43], [7.507, 2.503, 22.433], [9.198, 10.187, 18.159], [10.497, 3.584, 14.911], [5.606, 5.674, 16.617], [9.258, 8.901, 22.006], [0.508, 7.753, 22.429], [0.508, 10.196, 22.38], [4.55, 3.765, 14.89], [2.196, 5.276, 18.307], [2.24, 4.918, 14.168], [7.109, 8.611, 14.76], [7.419, 6.092, 18.752], [7.634, 8.885, 18.467], [4.411, 7.213, 14.681], [0.506, 4.946, 22.378], [2.258, 3.651, 22.004], [5.996, 2.829, 13.879], [3.085, 4.131, 16.998], [7.499, 0.998, 18.796], [7.507, 10.194, 22.38], [5.235, 8.734, 17.132], [8.45, 0.433, 14.097], [9.259, 4.905, 20.42], [4.073, 5.827, 18.85], [2.258, 10.154, 20.423], [5.758, 4.905, 20.421], [5.758, 2.18, 20.617], [7.903, 3.8, 17.938], [5.758, 3.652, 22.004], [7.507, 6.316, 20.904], [0.445, 3.958, 17.846], [5.504, 2.844, 17.556], [0.495, 6.288, 18.836], [2.258, 2.179, 20.615], [0.447, 0.905, 18.795], [4.007, 2.504, 22.43], [4.007, 1.065, 20.906], [5.851, 4.743, 18.301], [7.508, 7.753, 22.431], [2.256, 4.905, 20.421], [2.257, 8.901, 22.005], [2.275, 1.448, 17.187], [7.446, 2.964, 15.182], [0.506, 6.315, 20.903], [5.758, 8.901, 22.006], [0.506, 1.065, 20.904], [2.257, 7.431, 20.613], [4.007, 10.195, 22.381], [9.306, 9.218, 16.172], [9.408, 1.479, 16.834], [2.075, 10.274, 18.265], [0.482, 7.164, 14.604], [7.506, 1.065, 20.906], [4.007, 6.316, 20.903], [5.96, 10.062, 18.326], [2.133, 9.253, 16.454], [7.064, 7.442, 16.746], [4.722, 5.681, 11.701], [5.88, 7.643, 13.484], [8.931, 2.332, 14.059], [0.346, 8.957, 18.238], [4.089, 9.4, 15.205], [2.166, 6.516, 16.702], [7.232, 0.099, 16.506], [5.948, 4.451, 12.57], [7.74, 0.784, 12.386], [9.382, 6.39, 16.686], [5.87, 8.488, 10.468], [10.001, 5.506, 15.006]]}, "run_times": ["melt and quench of 2 cells with the learned potential PET-MAD, 64 runs (158 atoms): 2,385 to 8,023 s each on 4 vCPUs (AMD EPYC, Intel Xeon).", "r²SCAN relaxation in VASP, 128 runs (158 atoms): 841 to 3,343 s each on 16 vCPUs (AMD EPYC, Intel Xeon).", "HSE06 single point in VASP, 4 runs (158 atoms): 1,158 to 1,667 s each on 16 vCPUs (AMD EPYC, Intel Xeon)."]}